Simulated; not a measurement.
{"formula": "K2F3", "space_group": "Imma", "property": "relaxed structure and formation energy", "method": {"name": "r²SCAN", "program": "dft", "known_error": "On oxides and halides in our tests, it missed measured formation enthalpies by 0.07 eV per atom and volumes by 1% on average. Its competing phases and elements may have used any of our builds. Put on one zero, their energies agreed within 0.13 meV per atom in nine of ten, but about one magnetic run in fifty ended in another state."}, "notes": ["A learned potential took the relaxation's first steps, and DFT finished it. No distortion of lower symmetry was looked for, except any that an order of spins or orbitals brings, so the crystal may be unstable against one.", "The hull is built from a list of measured and predicted phases of these elements, in the same method. Most of those were relaxed by a learned potential and then loosely by DFT, which in a few left the potential's cell as it was.", "A label such as K1 counts that element's sites, in the structure's order.", "The formation energy is relative to bcc K and F₂ molecules.", "Our list of phases has no other structure of this formula, so none was compared.", "Where the moments lie on non-metals, the gap in r²SCAN can be far narrower than a hybrid functional's.", "r²SCAN can choose the wrong magnetic order, or give one to a crystal that really has none."], "caution": "Some of these results are doubtful; see the notes after them.", "structure": {"cell": {"a": 5.209, "b": 10.115, "c": 7.341}, "sites": [["K", "4a", 0, 0, 0], ["K", "4e", 0, 0.25, 0.4317], ["F", "4e", 0, 0.25, 0.0781], ["F", "8h", 0, 0.0218, 0.6293]], "relaxed_in": "r²SCAN", "before_relaxation": {"source": "a calculated one from the Alexandria database", "space_group": "Imma", "cell": {"a": 5.307, "b": 10.25, "c": 7.54}, "sites": [["K", "4a", 0, 0, 0], ["K", "4e", 0, 0.25, 0.4284], ["F", "4e", 0, 0.25, 0.079], ["F", "8h", 0, 0.025, 0.6271]]}}, "values": {"formation_energy_eV_per_atom": -2.379, "energy_above_hull_meV_per_atom": 21, "cohesive_energy_eV_per_atom": 3.25, "band_gap_eV": 1.12, "gap_is_direct": false, "least_direct_gap_eV": 1.13, "density_g_per_cm3": 2.32, "volume_Å3_per_atom": 19.34, "magnetic_order": "ferromagnetic", "kind_of_order_is_decided_in_this_method": false, "net_moment_μB_per_formula_unit": 1.0, "dimensions_of_bonding": 3, "is_polar": false, "nearest_neighbours_Å": {"F–F": 1.95, "K–F": 2.59}, "neighbours": {"K1": "8 F (2 at 2.59, 2 at 2.73 and 4 at 2.78 Å) [distorted KF₈ hexagonal bipyramid]", "K2": "7 F at 2.60 to 2.79 Å", "F1": "5 K (2 at 2.59, 1 at 2.60 and 2 at 2.61 Å)", "F2": "1 F at 1.95 Å and 5 K (2 at 2.73, 2 at 2.78 and 1 at 2.79 Å)"}, "shortest_distances_of_other_pairs_Å": {"K–K": 3.66}, "lowest_mixture_of_other_formulas": [{"formula": "KF2", "space_group": "I4/mmm", "share_of_atoms": 0.6, "formation_energy_eV_per_atom": -2.048, "structure_is_from": "our own calculations"}, {"formula": "KF", "space_group": "Fm-3m", "share_of_atoms": 0.4, "formation_energy_eV_per_atom": -2.929, "structure_is_from": "the Materials Project"}], "energy_above_that_mixture_meV_per_atom": 21}, "notes_on_the_results": {"notes": ["The lowest orders that were compared lie within 1 meV per magnetic atom of each other, so in this method the crystal would order only below about 10 K, if at all, unless other pairs of spins couple more strongly.", "The relaxed crystal is itself among the listed phases, one from Alexandria.", "The magnetic order is undecided, since the lowest states are too close to rank with confidence.", "The band gap is indirect, from Γ to a point near k = (0, 0.14, 0.63). Both edges of the gap belong to the minority spin. The least direct gap within one spin lies at a point near k = (0, 0.14, 0.63). Here k is in the reciprocal axes of the conventional cell."]}, "run_times": {"relaxation_and_ground_state": ["The learned potential PET-MAD, first guess at the structure, which DFT may not use (10 atoms): 11 s on 4 vCPUs (Intel Xeon).", "r²SCAN single point, 16 runs: from 4 s (10 atoms, 32 k-points, light settings) to 17 s (20 atoms, 16 k-points, spin-polarised, light settings) on 4 vCPUs (AMD EPYC), summing to 2.9 min.", "r²SCAN single point, 2 runs (20 atoms, spin-polarised): 7 s (24 k-points, light settings) and 42 s (96 k-points) on 16 vCPUs (Intel Xeon).", "r²SCAN relaxation (10 atoms, 96 k-points, spin-polarised, 5 steps): 9 s on 16 vCPUs (AMD EPYC).", "r²SCAN single point, 3 runs (10 atoms, 32 k-points, spin-polarised, light settings): 12 to 41 s each on 4 vCPUs (AMD EPYC), summing to 86 s.", "r²SCAN single point with band energies, 2 runs (10 atoms, 192 k-points, spin-polarised): 8 s (bands at 55 k-points) and 9 s (bands at 27 k-points) on 16 vCPUs.", "Together these used 38 vCPU-minutes."]}}